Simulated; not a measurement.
{"material": "Ti₂AlC on ZnO(0001)", "family": "contacts to zinc oxide and gallium oxide", "design": {"semiconductor": "ZnO", "face": "(0001)", "contact": "Ti2AlC"}, "name": "Ti₂AlC on ZnO(0001)", "semiconductor": "ZnO", "semiconductor_face": "(0001)", "contact": "Ti2AlC", "contact_structure": "MAX phase", "contact_space_group": "P6_3/mmc", "spin": "none, so any magnetic order is left out", "terminating_element": null, "segregated_element": null, "method": "Periodic cells of alternating semiconductor and contact, each with two interfaces and its own orientation of the contact, which takes the strain. The learned potential PET-MAD chose each cell's endings and arrangement. Our DFT code then relaxed all but the semiconductor's middle in r²SCAN (PAW, 480 eV). A barrier joins r²SCAN's Fermi level to the bulk's HSE06 band edges through the electrostatic potential in that middle, with spin–orbit coupling in the valence edge. It is the named face's, and the interface energy is the mean of that face's and the opposite one's. The interface energy is against the bulk semiconductor and the strained contact, whose strain energy is the learned potential's, at the chemical potentials given, which are in the middle of any range that is left free, and against the pure element for any added atoms. That with no reservoir has each cell at the potentials that favour it least, of those that the two crystals allow. A relaxation has settled once its forces are under 0.12 eV/Å and the next step promises under 0.03 eV, or once they are under 0.35 eV/Å and two steps have gained under 0.03 eV.", "check_against_measurements": {"summary": "This method failed its comparison with measurements on such contacts. Against published electron barriers of 28 contacts on ZnO and β-Ga₂O₃, it was 0.57 eV off (root mean square), and 0.28 eV too low on average. The difference between two contacts was 0.75 eV off, which is worse than the 0.25 eV of predicting none, as it makes barriers vary with the metal far more than measured ones do. Compounds and interface energies are unchecked. That comparison came before the search was made to favour stoichiometric faces, and a rerun of most of its cases was still worse than predicting none. The calculated gaps of ZnO and β-Ga₂O₃ are only 2.50 and 4.19 eV, against a measured 3.35 (as quoted in Allen's thesis, University of Canterbury, 2008) and 4.88 (as quoted by Mock et al., Physical Review B 96, 245205, 2017), so hole barriers are probably too low. So these values are this method's, and aren't known to be a real contact's.", "properties": {}}, "notes": ["on this polar face the barrier is rough, as the potential's slope in the semiconductor's middle is followed in a straight line to the face", "every interface is clean and at 0 K; the search lets the outer 3 to 4 Å of each crystal mix, which for a reactive metal can take up most or all of the contact, as that may be only 11 Å thick", "the search is short and can miss the lowest arrangement, and the barriers have no image lowering or band bending", "the k-mesh is shifted to leave out the zone's centre, so states at a band's very edge aren't sampled; a negative barrier means that the Fermi level lies in the band, and its size is rough", "VASP supplied the band edges' small steps from the k-mesh to the true extrema, and the spin–orbit shift", "in choosing the cells, any more or less O than a stoichiometric face has was priced at whichever end of the semiconductor's range of chemical potentials favours it least", "the search could add or remove outer atoms, so the element that meets the contact needn't be the one that usually ends this face"], "caution": "Some of these results are doubtful; see the notes after them.", "electron_barrier_eV": -1.26, "hole_barrier_eV": 3.76, "hse06_band_gap_eV": 2.5, "interface_energy_J_per_m2": -4.73, "interface_energy_with_no_reservoir_J_per_m2": -1.68, "values_are": "means over the cells", "cells_without_a_result": 0, "barrier_standard_error_eV": 0.27, "barrier_standard_error_is": "from the 0.27 eV by which such a contact's cells usually scatter", "chemical_potentials_against_the_elements_eV": {"Zn": -1.64, "O": -1.64, "Ti": -0.55, "Al": -1.1, "C": -1.1}, "cells": [{"contact_face": "(0001)", "contact_strains_percent": [6.0, 6.0], "area_angstrom2": 27.3, "formula": "C9Al8O29Ti19Zn24", "electron_barrier_eV": -1.26, "hole_barrier_eV": 3.76, "interface_energy_J_per_m2": -4.73, "rough_electron_barrier_at_the_opposite_face_eV": -0.06, "depth_of_the_deepest_atom_whose_bonding_differs_from_the_bulks_angstrom": 5.1, "k_mesh": [6, 6, 1], "largest_force_eV_per_angstrom": 0.035, "relaxation_settled": true, "thickest_mixed_layer_angstrom": 1.6, "contact_atoms": 36, "contact_atoms_over_3.6_angstrom_from_the_semiconductors": 17, "structure_from_the_learned_potential": {"lattice_angstrom": [[0.0, 5.61, 0.0], [-4.858, -2.805, 0.0], [-0.027, 0.454, 43.687]], "species": ["Ti", "Ti", "Ti", "O", "O", "O", "O", "Al", "Al", "O", "Zn", "Zn", "Zn", "O", "O", "O", "Zn", "Zn", "Zn", "O", "O", "O", "Zn", "Zn", "Zn", "O", "O", "O", "Zn", "Zn", "Zn", "O", "O", "O", "Zn", "Zn", "Zn", "O", "O", "O", "Zn", "Zn", "Zn", "O", "O", "O", "Zn", "Zn", "Zn", "Zn", "Zn", "Zn", "O", "O", "O", "Ti", "O", "O", "O", "Ti", "Ti", "Ti", "C", "C", "C", "Ti", "Ti", "Ti", "Al", "Al", "Al", "Ti", "Ti", "Ti", "C", "C", "C", "Ti", "Ti", "Ti", "Al", "Al", "Al", "Ti", "Ti", "Ti", "C", "C", "C"], "cartesian_positions_angstrom": [[-1.768, 2.451, -14.995], [-3.224, -0.649, -14.986], [-4.664, 2.441, -14.962], [-3.204, 3.287, -13.978], [-0.869, 1.969, -13.24], [-3.179, 0.337, -13.188], [-0.589, 4.766, -13.052], [-1.561, 0.521, -12.481], [-4.786, 0.437, -12.402], [-1.649, 0.722, -10.739], [-4.782, -0.691, -10.145], [-2.846, 2.254, -10.088], [-2.038, -1.084, -10.031], [-0.007, 1.881, -8.207], [-3.226, 1.852, -8.185], [-1.623, 4.668, -8.11], [0.009, 5.608, -7.558], [-3.247, 0.012, -7.483], [-1.613, 2.795, -7.461], [-3.245, 0.003, -5.537], [0.002, 0.004, -5.585], [-1.618, 2.802, -5.523], [0.002, 1.856, -4.892], [-1.612, 4.685, -4.902], [-3.253, 1.874, -4.894], [0.0, 1.87, -2.929], [-1.619, 4.675, -2.929], [-3.239, 1.87, -2.929], [-3.239, 0.0, -2.296], [0.0, 0.0, -2.296], [-1.619, 2.805, -2.296], [-3.239, 0.0, -0.316], [0.0, 0.0, -0.316], [-1.619, 2.805, -0.316], [0.0, 1.87, 0.316], [-1.619, 4.675, 0.316], [-3.239, 1.87, 0.316], [0.0, 1.87, 2.296], [-1.619, 4.675, 2.296], [-3.239, 1.87, 2.296], [-3.239, 0.0, 2.929], [0.0, 0.0, 2.929], [-1.619, 2.805, 2.929], [-3.236, -0.008, 4.929], [-0.012, -0.007, 4.93], [-1.623, 2.811, 4.93], [-0.004, 1.866, 5.492], [-1.625, 4.674, 5.673], [-3.244, 1.866, 5.49], [-1.622, 3.053, 7.738], [-0.219, 5.481, 7.748], [-3.03, -0.126, 7.754], [-4.862, -0.938, 7.588], [-3.242, 1.867, 7.587], [-1.629, 4.692, 9.205], [-1.619, 4.68, 11.04], [-3.06, -0.103, 11.896], [-1.622, 3.016, 11.893], [-0.18, 5.509, 11.898], [-4.819, 0.914, 13.164], [-1.621, 0.986, 13.166], [-3.284, 3.717, 13.164], [-3.24, 1.872, 14.307], [-4.86, -0.933, 14.307], [-1.621, 4.678, 14.32], [-3.237, 0.0, 15.381], [-0.006, 5.61, 15.382], [-1.621, 2.812, 15.381], [-4.862, 0.936, 17.614], [-1.625, 0.939, 17.614], [-3.246, 3.742, 17.615], [-1.629, 2.806, 19.825], [-3.246, -0.004, 19.826], [-4.862, 2.806, 19.826], [-1.631, 4.672, 20.936], [-3.246, 1.875, 20.937], [-4.861, -0.938, 20.936], [-4.866, 0.933, 22.032], [-1.627, 0.933, 22.032], [-3.246, 3.738, 22.066], [-1.562, 2.766, 24.262], [-3.248, 0.073, 24.262], [-4.931, 2.769, 24.262], [-4.864, 0.932, 26.523], [-1.625, 0.932, 26.524], [-3.246, 3.736, 26.349], [-1.63, 4.674, 27.582], [-3.25, 1.883, 27.567], [-4.848, -0.955, 27.561]]}, "structure_relaxed_in_r2scan": {"lattice_angstrom": [[0.0, 5.61, 0.0], [-4.858, -2.805, 0.0], [-0.057, 0.444, 43.675]], "species": ["Ti", "Ti", "Ti", "O", "O", "O", "O", "Al", "Al", "O", "Zn", "Zn", "Zn", "O", "O", "O", "Zn", "Zn", "Zn", "O", "O", "O", "Zn", "Zn", "Zn", "O", "O", "O", "Zn", "Zn", "Zn", "O", "O", "O", "Zn", "Zn", "Zn", "O", "O", "O", "Zn", "Zn", "Zn", "O", "O", "O", "Zn", "Zn", "Zn", "Zn", "Zn", "Zn", "O", "O", "O", "Ti", "O", "O", "O", "Ti", "Ti", "Ti", "C", "C", "C", "Ti", "Ti", "Ti", "Al", "Al", "Al", "Ti", "Ti", "Ti", "C", "C", "C", "Ti", "Ti", "Ti", "Al", "Al", "Al", "Ti", "Ti", "Ti", "C", "C", "C"], "cartesian_positions_angstrom": [[-1.743, 2.466, -14.968], [-3.186, -0.652, -14.964], [-4.619, 2.46, -14.952], [-3.172, 3.294, -13.958], [-0.835, 1.975, -13.198], [-3.142, 0.351, -13.156], [-0.566, 4.773, -13.049], [-1.524, 0.523, -12.461], [-4.75, 0.458, -12.404], [-1.598, 0.673, -10.706], [-4.858, -0.603, -10.115], [-2.877, 2.159, -10.092], [-2.061, -1.152, -10.054], [-0.029, 1.896, -8.198], [-3.25, 1.85, -8.169], [-1.652, 4.67, -8.119], [-0.018, 5.617, -7.582], [-3.264, 0.008, -7.485], [-1.645, 2.805, -7.467], [-3.252, 0.001, -5.529], [-0.007, 0.005, -5.59], [-1.627, 2.802, -5.52], [-0.007, 1.855, -4.897], [-1.616, 4.686, -4.906], [-3.263, 1.876, -4.9], [0.0, 1.87, -2.929], [-1.619, 4.675, -2.929], [-3.239, 1.87, -2.929], [-3.239, 0.0, -2.296], [0.0, 0.0, -2.296], [-1.619, 2.805, -2.296], [-3.239, 0.0, -0.316], [0.0, 0.0, -0.316], [-1.619, 2.805, -0.316], [0.0, 1.87, 0.316], [-1.619, 4.675, 0.316], [-3.239, 1.87, 0.316], [0.0, 1.87, 2.296], [-1.619, 4.675, 2.296], [-3.239, 1.87, 2.296], [-3.239, 0.0, 2.929], [0.0, 0.0, 2.929], [-1.619, 2.805, 2.929], [-3.231, -0.006, 4.935], [-0.014, -0.007, 4.933], [-1.622, 2.818, 4.933], [-0.003, 1.869, 5.5], [-1.623, 4.675, 5.704], [-3.241, 1.871, 5.5], [-1.627, 3.041, 7.8], [-0.209, 5.496, 7.802], [-3.035, -0.119, 7.804], [-4.86, -0.929, 7.605], [-3.246, 1.867, 7.605], [-1.624, 4.677, 9.162], [-1.626, 4.677, 11.049], [-3.071, -0.099, 11.854], [-1.626, 3.009, 11.857], [-0.182, 5.51, 11.857], [-4.835, 0.919, 13.149], [-1.623, 0.968, 13.15], [-3.271, 3.723, 13.15], [-3.243, 1.87, 14.267], [-4.862, -0.935, 14.267], [-1.624, 4.675, 14.272], [-3.243, 0.0, 15.363], [-0.006, 5.61, 15.364], [-1.625, 2.807, 15.364], [-4.87, 0.938, 17.586], [-1.63, 0.933, 17.586], [-3.245, 3.745, 17.586], [-1.626, 2.804, 19.817], [-3.242, -0.006, 19.818], [-4.856, 2.805, 19.817], [-1.629, 4.672, 20.921], [-3.244, 1.874, 20.922], [-4.86, -0.938, 20.923], [-4.866, 0.935, 22.014], [-1.627, 0.936, 22.014], [-3.246, 3.74, 22.05], [-1.557, 2.765, 24.258], [-3.239, 0.071, 24.259], [-4.924, 2.764, 24.259], [-4.858, 0.931, 26.544], [-1.617, 0.934, 26.545], [-3.239, 3.736, 26.335], [-1.628, 4.672, 27.596], [-3.245, 1.883, 27.586], [-4.843, -0.952, 27.581]]}}], "notes_on_the_results": {"notes": ["in cell 1 one or more of the contact's atoms have at least four O neighbours, as in their oxide, which the mixed layer's thickness can miss; the barrier is that of this reacted interface", "in cell 1 the two interfaces together hold much more O than the semiconductor's formula gives, as the search could add and remove atoms; a real contact with less O to draw on could have another barrier", "at electron barriers under 0.37 eV the Fermi level is inside r²SCAN's own conduction band, whose electrons may hold the barrier up", "in its cell the two crystals have mixed, so the interface isn't abrupt: the barrier there is that of the mixed layer found, and not of the contact's own crystal and face, and the interface energy includes the heat of that reaction, as far as this thin cell and short search let it go", "the search could add or remove atoms at the chemical potentials given, as if from a reservoir, and the interface energy includes what that gained; had the two crystals been their only source, with pure elements left over, the same cells would give −1.68 J/m², or less if those elements reacted in turn"]}, "run_times": ["structure search with the learned potential PET-MAD, 3 runs (89 to 220 atoms): 759 to 1,755 s each on 16 vCPUs (AMD EPYC, Intel Xeon).", "r²SCAN relaxation in our DFT code (89 atoms): 201 s on 16 vCPUs (AMD EPYC).", "r²SCAN single point in our DFT code (89 atoms): 200 s on 16 vCPUs (AMD EPYC)."]}